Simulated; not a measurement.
{"formula": "AgMn(PO4)2", "space_group": "C2/m", "property": "surface energy and band edges", "of": {"face": "(0 0 1)", "termination": "half a plane of Ag, with O at 0.54 Å beneath it as cut"}, "method": {"name": "r²SCAN on a slab, with HSE06 for the band edges that are marked so", "program": "dft", "known_error": "Magnets with a gap are untested, and on ten faces of other crystals ionisation energies were on average 0.8 eV too low in r²SCAN and 0.4 eV off in HSE06, and up to 1.7 and 1.1 too low."}, "notes": ["The slab was started in the crystal's magnetic order, and no other was tried at the face.", "The band edges are the crystal's own, and leave out the face's states in the gap.", "The moments are sizes, for each element's outermost atoms, however deep those lie. Each is within a sphere whose radius is about 0.4 of its atom's shortest bond, so a change in that bond at the face changes the value by that alone.", "The cut leaves half of one plane on each side, and a face that ends in a whole plane can have very different values.", "The cut breaks 14.8 Ag–O (2.07 to 2.47 Å) bonds per nm², for the two new faces together.", "The slab's atoms weren't shaken in DFT, so any distortion that orders the orbitals at the face may have been missed. In our tests with a U on six faces whose ions have a choice of orbitals, shaking lowered two surface energies, by 12 and 23%.", "The slab is bare and stoichiometric. A learned potential (PET-OMat) chose its cut and starting positions, from which r²SCAN relaxed it, with its middle held. A reconstruction may have been missed.", "The remaining notes are on the crystal's structure and ground state.", "r²SCAN can choose the wrong magnetic order, or give one to a crystal that really has none."], "caution": "Some of these results are doubtful; see the notes after them.", "structure": {"cell": {"a": 7.862, "b": 5.157, "c": 6.833, "beta": 93.33}, "sites": [["Ag", "2a", 0, 0, 0], ["Mn", "2c", 0, 0, 0.5], ["P", "4i", 0.3447, 0, 0.2829], ["O", "4i", 0.2287, 0, 0.454], ["O", "4i", 0.2584, 0, 0.0795], ["O", "8j", 0.0378, 0.2553, 0.6995]], "relaxed_in": "r²SCAN", "starting_structure": "a calculated one, made by putting other elements into a structure from the Materials Project or the Crystallography Open Database and relaxing it with the learned potential PET-OMat", "slab": {"atoms": 144, "thickness_A": 20.5, "surface_cell": {"a": 7.86, "b": 10.31, "gamma": 90.0}}}, "values": {"surface_energy_J_per_m2": 0.54, "ionisation_energy_eV": 6.5, "electron_affinity_eV": 6.06, "ionisation_energy_hse06_eV": 7.24, "electron_affinity_hse06_eV": 5.49, "gap_at_face_eV": 0.34, "empty_surface_states_below_conduction_bottom_eV": 0.11, "tensile_surface_stress_averaged_over_directions_N_per_m": -0.4, "outer_atoms_move_out_from_slab_middle_A": {"Ag": -0.29}, "moment_within_spheres_of_topmost_atoms_μB": {"Ag": 0.33, "Mn": 2.41}, "their_moment_within_spheres_in_the_crystal_μB": {"Ag": 0.48, "Mn": 2.45}}, "ground_state": {"method": "r²SCAN", "program": "dft", "energy_above_hull_meV_per_atom": 18, "magnetic_order": "antiferromagnetic"}, "notes_on_the_results": {"notes": ["In r²SCAN+U (U = 1.7 eV on Mn) the crystal has a gap of 0.44 eV. Here it's relaxed and cut without the U, which our slabs keep only for closed shells, or for magnets with a clear gap. The slab's d or f electrons may still have settled in other orbitals than the crystal's, which isn't checked directly.", "The remaining notes are on the crystal's structure and ground state.", "Without a U, the gap in r²SCAN of a compound with moments on an open d shell can be several times too narrow."]}, "run_times": {"this_property": ["The learned potential PET-OMat, first guess at the structure, which DFT may not use (24 atoms): 15 s on 4 vCPUs (AMD EPYC).", "The learned potential PET-OMat, screening and relaxations of candidate slabs, 3 runs (at most 96 atoms): from 2.7 min (1 face) to 12 min (12 faces) on 16 vCPUs, summing to 18 min.", "r²SCAN relaxation in a fixed cell, 7 runs (spin-polarised, cell with vacuum): from 2.0 min (72 atoms, 15 k-points, 7 steps) to 13 min (120 atoms, 20 k-points, 8 steps) on 16 vCPUs, summing to 38 min.", "r²SCAN single point, 12 runs (spin-polarised): from 14 s (48 atoms, 60 k-points) to 9.9 min (120 atoms, 42 k-points, cell with vacuum) on 16 vCPUs, summing to 30 min.", "r²SCAN single point with band energies, 4 runs (spin-polarised): from 9 s (24 atoms, 72 k-points, bands at 1 k-point) to 12 min (120 atoms, 42 k-points, bands at 17 k-points, cell with vacuum) on 16 vCPUs, summing to 21 min.", "r²SCAN single point with band energies (24 atoms, 24 k-points, bands at 1 k-point, spin-polarised): 20 s on 4 vCPUs (Intel Xeon).", "HSE06 single point with band energies (24 atoms, 24 k-points, bands at 3 k-points, spin-polarised): 53 s on 16 vCPUs (AMD EPYC).", "HSE06 single point, 3 runs (spin-polarised, cell with vacuum): from 3.8 min (48 atoms, 8 k-points) to 12 min (96 atoms, 6 k-points) on 16 vCPUs (AMD EPYC), summing to 25 min.", "Together these used 36 vCPU-hours.", "These runs were for 3 cuts of its faces together."]}}